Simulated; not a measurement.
{"formula": "Zn3MoN4", "space_group": "Pmn2_1", "property": "band gap under pressure", "method": {"name": "r²SCAN, from cells of slightly less and more volume with the shape and atoms relaxed, at 0 K", "program": "dft", "known_error": "In our tests of r²SCAN on nine mostly stiff crystals without moments, the gap's dE/d ln V was on average 1.0 eV from the measured one and its dE/dP 7 meV per GPa, though a soft crystal's error per GPa can be many times that."}, "notes": ["The remaining notes are on the crystal's structure and ground state.", "The gap in r²SCAN is typically 20 to 30% too narrow, by our tests."], "caution": "Some of these results are doubtful; see the notes after them.", "structure": {"cell": {"a": 6.499, "b": 5.623, "c": 5.296}, "sites": [["Zn", "2a", 0, 0.1669, 0], ["Zn", "4b", 0.2486, 0.3323, 0.4989], ["Mo", "2a", 0, 0.8299, 0.5], ["N", "2a", 0, 0.1429, 0.6162], ["N", "2a", 0, 0.8289, 0.1504], ["N", "4b", 0.2368, 0.6735, 0.6157]], "relaxed_in": "r²SCAN", "starting_structure": "a calculated one from the Materials Project"}, "values": {"gap_slope_with_pressure_meV_per_GPa": 5.0, "gap_slope_with_log_volume_eV": -0.81, "least_direct_gap_slope_with_log_volume_eV": -0.7, "hydrostatic_bulk_modulus_GPa": 161}, "ground_state": {"method": "r²SCAN", "program": "dft", "energy_above_hull_meV_per_atom": 0, "band_gap_eV": 2.46, "magnetic_order": "none"}, "notes_on_the_results": {"notes": ["With 2% less and more volume (steps of 0.02 in ln V), and the shape and atoms relaxed, the pressure changes by +3.36 and −3.07 GPa, which is a bulk modulus of 161 GPa. Each 1% of volume changes a by 0.34%, b by 0.34% and c by 0.32%.", "The r²SCAN gap changes by +16 meV when squeezed and by −17 meV when stretched, so dE/d ln V is −0.81 eV and dE/dP is 5.0 meV per GPa.", "The least direct gap changes by +13 meV when squeezed and by −15 meV when stretched, so its dE/d ln V is −0.70 eV and its dE/dP is 4.4 meV per GPa.", "A slope of under 1 eV in the volume is within the method's error, so even its sign is unsure."]}, "run_times": {"this_property": ["r²SCAN relaxation in a fixed cell, 6 runs (16 atoms, 200 k-points): from 16 s (2 steps) to 50 s (5 steps) on 16 vCPUs (AMD EPYC), summing to 2.8 min.", "r²SCAN single point with band energies, 3 runs (16 atoms, 48 k-points, bands at 44 k-points): 21 to 22 s each on 4 vCPUs (AMD EPYC), summing to 65 s.", "Together these used 50 vCPU-minutes."]}}